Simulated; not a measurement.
{"formula": "WTe2", "space_group": "Pmn2_1", "property": "relaxed structure and ground state", "method": {"name": "BLYP", "program": "dft", "in_general": "The crystal is relaxed with density functional theory in a plane-wave PAW code, using BLYP, a GGA functional, with spin. DFT starts from a learned potential's guess (PET-MAD or PET-OMat) where that lies near the starting structure, and from the starting structure too where the guess goes far. A few collinear magnetic orders are tried wherever a moment survives, and the relaxation keeps the starting symmetry unless such an order lowers it. All this is at 0 K, for perfectly ordered crystals, without zero-point energy, spin–orbit coupling, a Hubbard U or long-range dispersion forces."}, "caution": "Some of these results are doubtful; see the notes after them.", "structure": {"cell": {"a": 3.625, "b": 6.436, "c": 28.847}, "sites": [["W", "2a", 0, 0.062, 0], ["W", "2a", 0, 0.5839, 0.4925], ["Te", "2a", 0, 0.1847, 0.4448], ["Te", "2a", 0, 0.3217, 0.9235], ["Te", "2a", 0, 0.6628, 0.0477], ["Te", "2a", 0, 0.8436, 0.569]], "relaxed_in": "BLYP", "starting_structure": "a calculated one from the Materials Project", "before_relaxation": {"space_group": "Pmn2_1", "cell": {"a": 3.519, "b": 6.302, "c": 15.006}, "sites": [["W", "2a", 0, 0.044, 0], ["W", "2a", 0, 0.6004, 0.4856], ["Te", "2a", 0, 0.2042, 0.3955], ["Te", "2a", 0, 0.3027, 0.8545], ["Te", "2a", 0, 0.648, 0.0901], ["Te", "2a", 0, 0.8577, 0.6312]]}}, "values": {"volume_Å3_per_atom": 56.09, "density_g_per_cm3": 4.33, "formation_energy_eV_per_atom": -0.065, "band_gap_eV": 0.0, "magnetic_order": "none"}, "notes_on_the_results": {"notes": ["Relaxed WTe₂: space group Pmn2_1, 12 atoms in the primitive cell, 56.09 Å³ per atom, 4.33 g/cm³", "Neighbours: W1 has 6 Te at 2.76 to 2.91 Å and 2 W at 2.92 Å [WTe₆ octahedron, angles 77 to 116°]. W2 has 6 Te at 2.76 to 2.91 Å and 2 W at 2.92 Å [WTe₆ octahedron, angles 77 to 116°]. Te1 has 3 W (2 at 2.89 and 1 at 2.91 Å). Te2 has 3 W (2 at 2.76 and 1 at 2.77 Å). Te3 has 3 W (2 at 2.89 and 1 at 2.91 Å). Te4 has 3 W (2 at 2.76 and 1 at 2.77 Å).", "The strongest bonds, judged by their lengths, form layers.", "DFT ends in this structure from a learned potential's guess, which lay near the starting structure.", "Formation energy: −0.065 eV per atom, from bcc W (space group Im-3m) and trigonal Te (space group P3_121).", "Magnetism: no moments. No lower state came from starting with parallel spins.", "Band gap (BLYP): none, or under 0.05 eV, as the valence and conduction bands touch or nearly do. They are at most 0.01 eV apart, and the search goes no further. The density of states at the Fermi level, averaged over about 0.1 eV, is 0.11 per eV per atom."], "on_the_method": {"caveats": ["Its layers, chains or molecules are all but unbound in this functional, so its volume probably depends on where the relaxation stopped."]}}, "run_times": {"this_calculation": ["BLYP single point, 5 runs (12 atoms): from 14 s (30 k-points, spin-polarised) to 40 s (128 k-points, cell with vacuum) on 4 vCPUs (AMD EPYC), summing to 2.1 min.", "BLYP relaxation, 2 runs (12 atoms): 44 s (128 k-points, cell with vacuum, 8 steps) and 4.0 min (120 k-points, 29 steps) on 16 vCPUs.", "BLYP relaxation, 2 runs (12 atoms, 32 k-points, cell with vacuum): 22 s (2 steps) and 1.9 min (17 steps) on 4 vCPUs (AMD EPYC).", "BLYP single point with band energies (12 atoms, 64 k-points, bands at 92 k-points, cell with vacuum): 25 s on 16 vCPUs (AMD EPYC).", "BLYP single point with band energies, 2 runs (12 atoms, 64 k-points, cell with vacuum): 38 s (bands at 12 k-points) and 55 s (bands at 6 k-points) on 4 vCPUs (AMD EPYC).", "Together these used 1.8 vCPU-hours."]}}